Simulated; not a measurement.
{"material": "MnSi on GaAs(110)", "family": "semiconductors under one contact", "design": {"semiconductor": "GaAs", "face": "(110)", "contact": "MnSi"}, "method": "Our DFT code. The contact is strained by up to 7% to fit the semiconductor's face, in up to eight orientations. For each, the learned potential PET-MAD searches where the two crystals end and how their outer atoms lie. Cells are ranked by its interface energy plus its energy for straining 1 nm of the contact. The lowest four, of those within 0.4 J/m² of the lowest, are relaxed in r²SCAN with PAW at 480 eV. Each alternates semiconductor and contact, with no vacuum and two interfaces, which are searched separately. Unless the face is polar, its barrier is the mean of the two. The electrostatic potential in the semiconductor's middle places the bulk's HSE06 band edges against r²SCAN's Fermi level, and the result is the mean over the cells. A cell's k-mesh is shifted to leave out the zone's centre and its other high-symmetry points, so that r²SCAN's narrow gap holds the Fermi level back less. VASP supplied the edges' small steps from the k-mesh to the true extrema, and the valence edge's rise by spin–orbit coupling.", "check_against_measurements": {"summary": "The calculated electron barriers were compared with 84 published values, for cleanly laid metals and a few silicides on 16 semiconductors, and their difference between two semiconductors under one contact was 0.42 eV off (root mean square), or 0.38 eV without two partly finished cases. Diamond, SiC, GaN and ZnO were then set aside, as their barriers had been 0.6 to 1.2 eV off in separate checks of changing the contact, and on the other eleven it was 0.30 eV off, against 0.58 eV for predicting none, with barriers that were 0.16 eV too low on average, and nearly 0.4 eV on ZnS, ZnTe and CdTe. The difference between two contacts on one III–V crystal was worse than predicting none, and so was that between two nitrides or other such compounds on Si or Ge. On Ge, counting a later comparison, six of the seven contacts that were calculated under 0.35 eV measure 0.49 to 0.60. The ordered alloys, InAs, GaSb, AlSb, AlP, BP, BAs, BeTe, CdSe, the polar faces of CdS, compound contacts on any of these but Si and Ge, hole barriers, interface energies and the effect of changing the face are unchecked.", "properties": {"electron barrier": {"bar": "missed, with an error in a change of 0.42 eV, against a bar of 0.40 and 1.50 for predicting no change, once two partly finished cases are counted", "least_change_taken_as_resolved": "0.45 eV"}}, "failed": {"a barrier's change between two contacts on one III–V crystal": "an error in a change of 0.22 eV, against a bar of 0.40 and 0.17 for predicting no change", "a barrier's change between two nitrides or other such compounds on Si or Ge": "an error in a change of 0.36 eV, against a bar of 0.40 and 0.26 for predicting no change"}}, "no_result": "2 of its 2 cells gave no result, as their electrons didn't reach self-consistency, their distances or energies were impossible, or their runs were lost.", "run_times": ["structure search with the learned potential PET-MAD, 2 runs (216 to 225 atoms): 728 to 734 s each on 16 vCPUs (Intel Xeon)."]}